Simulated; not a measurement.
{"formula": "Cr2AlB2", "space_group": "Cmmm", "property": "pair of antisites", "of": {"defect": "two of Al, B and Cr on each other's sites", "charge": 0}, "method": {"name": "r²SCAN supercell, relaxed in a fixed cell", "program": "dft", "known_error": "It wasn't checked against measurement; in our tests larger cells changed it by up to 0.52 eV, and may change it by more where the two atoms aren't neighbours or leave their sites."}, "notes": ["The remaining notes are on the crystal's structure and ground state.", "r²SCAN can give a metal moments that are too large, or that the real one lacks, and can choose the wrong order."], "caution": "Some of these results are doubtful; see the notes after them.", "values": {"energy_to_exchange_two_nearby_atoms_eV": null}, "structure": {"cell": {"a": 2.917, "b": 10.998, "c": 2.928}, "sites": [["Cr", "4i", 0, 0.1478, 0], ["Al", "2c", 0.5, 0, 0.5], ["B", "4j", 0, 0.2945, 0.5]], "relaxed_in": "r²SCAN", "starting_structure": "a calculated one from the Materials Project"}, "ground_state": {"method": "r²SCAN", "program": "dft", "energy_above_hull_meV_per_atom": 0, "magnetic_order": "antiferromagnetic"}, "notes_on_the_results": {"notes": ["Those differ slightly, which adds to the error of any difference between the runs, and can by itself fail a check.", "Its energy isn't settled. The crystal itself has a lower form, into which the defect lets it relax. With both atoms back on their own sites, the supercell of 90 atoms relaxes to 6 meV per atom under the crystal, or 0.51 eV in all. There Al has moved furthest, by 0.04 Å, and to within 0.1 Å the space group is Cmmm. In a metal, so small a gain may come from the sampling of k-points. It changes the moments of atoms over 5.1 Å away by up to 0.5 μB, so the supercell has left the crystal's magnetic state. In a supercell of 90 atoms that repeats every 9.3 Å, the calculation gave 1.96 eV for the exchange of Al–Cr (2.63 Å). The swap is set against the supercell relaxed without it, which lies 0.51 eV under the undistorted crystal. The cell's net moment changed by 2.04 μB. A lone swap's energy in this crystal may be very different, so nothing here counts as a value. A learned potential (PET-OMat) gave DFT its first guess."]}, "run_times": {"this_property": ["The learned potential PET-OMat, relaxations of a supercell with an antisite pair (90 atoms, 4 defect positions): 56 s on 16 vCPUs (AMD EPYC).", "r²SCAN relaxation in a fixed cell (90 atoms, 3×3×3 k-mesh, spin-polarised, 9 steps): 1.9 h on 16 vCPUs (AMD EPYC).", "r²SCAN single point, 5 runs (spin-polarised): from 16 s (10 atoms, 243 k-points) to 17 min (90 atoms, 180 k-points) on 16 vCPUs (AMD EPYC), summing to 35 min.", "r²SCAN relaxation in a fixed cell, with its SCF unconverged (90 atoms, 3×3×3 k-mesh, spin-polarised): 43 min on 16 vCPUs (AMD EPYC).", "r²SCAN relaxation in a fixed cell, unfinished (90 atoms, 3×3×3 k-mesh, spin-polarised): 5.0 h on 32 vCPUs (AMD EPYC).", "r²SCAN relaxation in a fixed cell (90 atoms, 3×3×3 k-mesh, spin-polarised, 5 steps): 3.8 min on 16 vCPUs (AMD EPYC).", "Together these used 212 vCPU-hours.", "Its runs, timed or not, include those on the perfect crystal."]}}